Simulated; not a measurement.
{"formula": "LaNiCuZn2", "space_group": "Imm2", "property": "electric field gradients and quadrupole couplings", "method": {"name": "r²SCAN", "program": "our DFT code", "known_error": "In our tests on 74 crystals, 83 quadrupole couplings of various elements lay typically 10% from the measured ones, and within 25% four times in five, though small ones can be far off."}, "notes": ["The gradients are for atoms at rest. Vzz is the tensor's principal value of largest size. A coupling is the size of eQVzz/h, for the isotope's tabulated quadrupole moment Q (Stone, IAEA, INDC(NDS)-0833, 2021). A site's number counts its element's sites in the structure's order.", "The gradient at Ni is less sure than the known error says. In our repeats of gradients over 0.3 × 10²¹ V/m² that passed our other checks, our DFT code's and VASP's sizes differed by over a quarter at 17 of 48 sites of Ni and 12 of 44 of Ir, against 4% of all others."], "caution": "Some of these results are doubtful; see the notes after them.", "structure": {"cell": {"a": 4.001, "b": 4.121, "c": 10.648}, "sites": [["La", "2a", 0, 0, 0], ["Ni", "2a", 0, 0, 0.3977], ["Cu", "2b", 0, 0.5, 0.2661], ["Zn", "2a", 0, 0, 0.6275], ["Zn", "2b", 0, 0.5, 0.7639]], "relaxed_in": "r²SCAN", "starting_structure": "a calculated one from the Alexandria database"}, "values": {"sites": {"La": {"Vzz_1e21_V_per_m2": -2.92, "asymmetry": 0.99, "isotope": "139La", "quadrupole_coupling_size_MHz": 14.6, "highest_NQR_line_MHz": 2.79}, "Ni": {"Vzz_1e21_V_per_m2": -3.04, "asymmetry": 0.06, "isotope": "61Ni", "quadrupole_coupling_size_MHz": 11.9, "highest_NQR_line_MHz": 5.95}, "Cu": {"Vzz_1e21_V_per_m2": -1.52, "asymmetry": 0.16, "Vzz_axis": "along b", "isotope": "63Cu", "quadrupole_coupling_size_MHz": 8.09, "highest_NQR_line_MHz": 4.06}, "Zn1": {"Vzz_1e21_V_per_m2": -3.86, "asymmetry": 0.28, "isotope": "67Zn", "quadrupole_coupling_size_MHz": 11.4, "highest_NQR_line_MHz": 3.36}, "Zn2": {"Vzz_1e21_V_per_m2": 1.55, "asymmetry": 0.9, "isotope": "67Zn", "quadrupole_coupling_size_MHz": 4.58, "highest_NQR_line_MHz": 1.23}}}, "ground_state": {"method": "r²SCAN", "program": "our DFT code", "energy_above_hull_meV_per_atom": 88, "magnetic_order": "none"}, "notes_on_the_results": {"notes": ["By Löwdin's projections, Cu's d orbitals hold 9.78 electrons, and dxy + dx²−y² − (dxz + dyz)/2 − dz² is −0.01, with z along the axis of Vzz. These counts move charge from anions to cations, so they compare only between sites with like neighbours, and to about 0.03 electron. A positive imbalance makes Vzz more positive, but uneven p orbitals, which aren't counted, often outweigh it.", "At La, Ni, Zn1 and Zn2, a coarser mesh of k-points may change the gradient by up to a quarter, or by 0.04 × 10²¹ V/m² where it is small.", "Where the asymmetry is near 1, Vzz's sign and axis say little."]}, "run_times": {"this_property": ["Our DFT code, r²SCAN single point with electric field gradients (5 atoms, 4,500 k-points): 34 s on 16 vCPUs (AMD EPYC).", "Our DFT code, r²SCAN single point with electric field gradients (5 atoms, 2,048 k-points): 54 s on 4 vCPUs (AMD EPYC).", "Our DFT code, r²SCAN single point (5 atoms, 960 k-points): 33 s on 4 vCPUs (AMD EPYC).", "Together these used 15 vCPU-minutes."]}}